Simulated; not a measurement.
{"formula": "YCu5", "space_group": "P6/mmm", "property": "orbital make-up of the electronic states", "method": {"name": "r²SCAN, with Löwdin's projections of the states", "program": "our DFT code", "known_error": "In our tests on 61 crystals, our DFT code and VASP agreed within 0.05 eV on a centre and 1 point on a share nine times in ten, but another choice of orbitals often changes a share by 10 to 60% of itself, and typically moves a centre by 0.1 eV, or by 0.3 for an early metal's d and 0.7 for a metal's p."}, "notes": ["Our DFT code projects the states on free atoms' orbitals, made orthogonal by Löwdin's method, and our own script averages over energy, so counts and shares are approximate.", "A shell's centre is the mean energy of the middle 80% of its filled states, over all its element's atoms, and its marks are the means around their 10% and 90% points. Its count includes its share of the bonds, so a formally empty shell has one too.", "Energies are from the Fermi level, and states are counted down to −12 eV, or −17 for Y 4d. A shell may have gaps between its marks, so its centre is a mean and needn't be a level. Weight in a distant band can pull a mark far out, and the centre too.", "Densities of states are of both spins, and are converged to about 5%, except beside narrow peaks and in dips. Those at the Fermi level are averaged over about 0.1 eV, so beside a steep edge they take in its tail.", "The d shell of Y is wide enough to take in part of the neighbours' states, so its weight in the filled states and at the Fermi level can be too high."], "caution": "Some of these results are doubtful; see the notes after them.", "structure": {"cell": {"a": 4.999, "c": 4.032}, "sites": [["Y", "1a", 0, 0, 0], ["Cu", "2c", "1/3", "2/3", 0], ["Cu", "3g", 0.5, 0, 0.5]], "relaxed_in": "r²SCAN", "starting_structure": "a measured one from the Crystallography Open Database"}, "values": {"filled_shells": {"Y 4d": {"electrons_per_atom": 2.2, "centre_eV": -2.83, "lower_mark_eV": -5.7, "upper_mark_eV": -0.3}, "Cu 3d": {"electrons_per_atom": 9.7, "centre_eV": -3.25, "lower_mark_eV": -4.5, "upper_mark_eV": -2.1}}, "states_at_the_fermi_level_per_eV_per_atom": 0.47, "mean_states_per_eV_per_atom_in_ranges_from_the_fermi_level": {"−1.5 to 0 eV": 0.38, "−0.3 to 0 eV": 0.45, "0 to 0.3 eV": 0.55, "0 to 1.5 eV": 0.46}, "shares_at_the_fermi_level_percent": {"Y 4d": 30, "Cu 3d": 24, "the rest": 46}, "states_at_the_fermi_level_per_eV_per_atom_of_its_element": {"Y 4d": 0.84, "Cu 3d": 0.13}}, "ground_state": {"method": "r²SCAN", "program": "our DFT code", "energy_above_hull_meV_per_atom": 0, "magnetic_order": "none"}, "notes_on_the_results": {"notes": ["Within 1.5 eV of the Fermi level the density of states, per eV and atom and averaged over about 0.1 eV, is highest (0.60) at +0.40 eV. Within 1.5 eV of the Fermi level it is lowest (0.31) at −1.05 eV.", "The rest of the states lies in shells that aren't named, such as most elements' outer s, or in no orbital, as between the atoms. At the Fermi level it is so large that the named shells are a poor description. Most metals' empty p shells aren't projected on, so their neighbours' counts and shares take in part of that weight.", "The remaining notes are on the crystal's structure and ground state.", "Learned potentials relaxed some other structures of this formula and put them higher, and DFT didn't calculate them, so one may still be lower."]}, "run_times": {"this_property": ["Our DFT code, r²SCAN single point with density of states (6 atoms, 576 k-points, 3,600-point k-mesh for the density of states): 12 s on 4 vCPUs (AMD EPYC)."]}}